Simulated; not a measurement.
{"formula": "GaAs", "space_group": "F-43m", "property": "a dopant's or impurity's charge states, levels and formation energy", "of": {"defect": "Zn on Ga's site"}, "series": ["Guests on Ga's site in GaAs (F-43m)", "Zn on Ga's site in different crystals"], "results": {"r²SCAN": {"method": {"name": "r²SCAN supercell at one k-point, searched from several starting structures in PBEsol, corrected for its size, and set against HSE06's band edges, with the energies of the states that are stable or nearly so from a larger supercell of 128 atoms at four k-points", "program": "VASP 6.6.1 for the supercells and the alignment of the band edges, and our DFT code for the host's permittivities, gap in HSE06 and competing phases, with our own scripts for the search, the relaxations and the size correction", "known_error": "As it's run here, 23 levels of single acceptors were 0.20 eV from measured ones on average, or 48% of their mean depth, and mostly too deep. It gave no value for 1 more, which may be the harder ones. The tests of the method as it's run here weren't blind: the calculation, and our rules for which values count, were refined after results on those cases had been seen, though nothing was fitted to them. With earlier builds and no larger supercell, a blind test missed our pass mark on 15 acceptors, whose depths were 0.20 eV from measured ones on average (75% of the mean depth), and mostly too large. Formation energies were checked only for 8 interstitial 3d metals in Si, and were 0.43 eV (16%) from measured ones on average, and mostly too low.", "formation_energies": "They are VASP's, all shifted by under 0.01 eV, which is our DFT code's difference from it on single points at a charge of −1, each with its own elements. That is because VASP's PAW files here are lighter."}, "values": {"host_band_gap_in_HSE06_eV": 1.36, "stable_charges": [0, -1], "transition_levels": [{"charges": "0/-1", "rests_on": "a hydrogen-like model with r²SCAN's band mass", "above_valence_band_eV": 0.03, "below_conduction_band_eV": 1.33, "kind": "shallow acceptor"}], "formation_energy_with_fermi_level_at_valence_band_top_eV": {"0": 0.51, "-1": 0.54}, "formation_energy_with_fermi_level_in_mid_gap_eV": -0.14, "growth_for_these_energies": {"favours_the_defect": "most", "chemical_potentials_from_elements_at_0_K_eV": {"Zn": -0.22, "Ga": -0.68}, "in_equilibrium_with": ["solid Zn₃As₂ from the Materials Project", "solid ZnAs₂ from the Materials Project"]}}, "bader_charges": {"method": "Bader's partition of r²SCAN's density in our DFT code, on VASP's structures and spins, in units of e. They are usually much smaller than formal charges.", "by_the_cell's_charge": {"−1": {"guest": 0.57, "atom_that_it_replaces": 0.77, "nearest_neighbours": [{"element": "As", "count": 4, "mean_charge": -0.77, "in_the_perfect_crystal": -0.77}]}}}, "second_code": {"method": "Our DFT code repeated the stable states in r²SCAN as single points on VASP's structures and spins, with its own PAW files and its own energies of the elements. It then searched each for a lower electronic state, with the spin free and the atoms held. The structures, the band edges, any change in a larger supercell and any hydrogen-like estimate are taken from the first calculation, so those aren't checked.", "formation_energy_from_the_elements_in_mid_gap": {"VASP_eV": 0.32, "dft_eV": 0.32, "difference_as_percent": -0.6}, "search_by_charge": {"−1": "It found no state more than 0.05 eV lower."}}}, "HSE06": {"method": {"name": "HSE06 supercell at one k-point, with the atoms relaxed from where r²SCAN left them after a search in PBEsol, and corrected for its size, with r²SCAN's changes of energy in a larger supercell of 128 atoms at four k-points", "program": "Our DFT code, after the semilocal runs in VASP 6.6.1, with our own scripts for the search, the relaxations and the size correction", "known_error": "As it's run here, 22 levels of single acceptors were 0.12 eV from measured ones on average, or 29% of their mean depth. It gave no value for 2 more, which may be the harder ones. The tests of the method as it's run here weren't blind: the calculation, and our rules for which values count, were refined after results on those cases had been seen, though nothing was fitted to them."}, "values": {"host_band_gap_eV": 1.36, "stable_charges": [0, -1], "transition_levels": [{"charges": "0/-1", "rests_on": "a hydrogen-like model with r²SCAN's band mass", "above_valence_band_eV": 0.03, "below_conduction_band_eV": 1.33, "kind": "shallow acceptor"}]}}, "DD-RSH-CAM": {"method": {"name": "DD-RSH-CAM supercell at one k-point, with the atoms relaxed from where r²SCAN left them after a search in PBEsol, and corrected for its size, with r²SCAN's changes of energy in a larger supercell of 128 atoms at four k-points", "program": "Our DFT code, after the semilocal runs in VASP 6.6.1, with our own scripts for the search, the relaxations and the size correction", "known_error": "As it's run here, 20 levels of single acceptors were 0.53 eV from measured ones on average, or 122% of their mean depth, and mostly too deep. We count that as a miss. It gave no value for 4 more, which may be the harder ones. The tests of the method as it's run here weren't blind: the calculation, and our rules for which values count, were refined after results on those cases had been seen, though nothing was fitted to them."}, "values": {"host_band_gap_eV": 1.57, "stable_charges": [0, -1], "transition_levels": [{"charges": "0/-1", "rests_on": "a hydrogen-like model with r²SCAN's band mass", "above_valence_band_eV": 0.03, "below_conduction_band_eV": 1.54, "kind": "shallow acceptor"}]}}}, "agreement": "The functionals r²SCAN, HSE06 and DD-RSH-CAM agree that this defect can turn negative (an acceptor level), and that it is stable at a charge of 0 and −1. A level counts here however deep it is, and needn't dope the crystal. The one level that can be compared is (0/−1): r²SCAN, HSE06 and DD-RSH-CAM make it shallow by the same hydrogen-like model, and differ by under 1% of the gap. These results aren't independent: the hybrids start from r²SCAN's structures and spins, or from each other's, and try no other charge, and r²SCAN takes HSE06's band edges.", "formation_energy_from_the_elements_in_mid_gap": {"about": "The guest comes from its element at 0 K, and any atom that it replaces returns to its own, so no compound limits their chemical potentials. The Fermi level is in the middle of HSE06's gap, and each method has its own lowest charge there. The elements have r²SCAN's structures and magnetic orders in each method, but for weak moments and moves worth under 0.05 eV, and any change that r²SCAN found in a larger supercell is added in each. Unless it's noted otherwise, the r²SCAN and rev-vdW-DF2 values are VASP's, shifted by our DFT code's difference from it on single points in r²SCAN. The HSE06 value comes from the same code and supercells as its levels, with no dispersion forces. The rev-vdW-DF2 value comes from single points in VASP on r²SCAN's structures and spins, at each charge within 0.5 eV of the lowest in r²SCAN. HSE06's and rev-vdW-DF2's formation energies haven't been checked against measurements.", "r²SCAN": {"program": "VASP, shifted towards our DFT code", "charge": -1, "energy_eV": 0.32}, "HSE06": {"program": "our DFT code", "charge": -1, "energy_eV": 0.4, "by_charge_with_fermi_level_at_valence_band_top_eV": {"−1": 1.07}}, "rev-vdW-DF2": {"program": "VASP, shifted towards our DFT code", "charge": -1, "energy_eV": 0.28}, "agreement": {"on_the_sign": "they agree", "spread_eV": 0.12, "spread_as_percent_of_the_mean_size": 36}}, "explaining_quantities": {"about": "These are for the first supercell, and the charges that came out stable, except those whose energy is only an estimate. Each functional relaxes from the last one's structure, and stops once it's predicted to gain under 8 meV more (16 in r²SCAN, after its first step), so distances may be a few hundredths of an Å off its own minimum, or still the last one's. One k-point can split bonds that should be equal, by as much as 6% for a soft centre in a narrow gap, and so a splitting of that size doesn't show a real distortion. A guest's move off its site may be false too. Orbitals are Kohn–Sham ones at the supercell's one k-point, which misses the band edges, and count from that functional's own valence-band top with no correction for the cell's charge, so they aren't transition levels. The nearest atoms needn't all be bonded.", "host_band_edges_on_r²SCAN's_structure_with_the_mean_potentials_aligned": {"r²SCAN": {"valence_band_top_eV": 0.0, "conduction_band_bottom_eV": 0.93}, "HSE06": {"valence_band_top_eV": -0.17, "conduction_band_bottom_eV": 1.19}}, "host_static_permittivity_in_r²SCAN_principal_values": [13.6, 13.6, 13.6], "r²SCAN": {"moments_and_shares": "within VASP's atomic spheres", "nearest_atoms_of_the_replaced_atom_Å": {"As": [2.45, 2.45, 2.45, 2.45]}, "by_charge": {"-1": {"no_atom_moved_in_this_functional": true, "nearest_atoms_Å": {"As": [2.41, 2.41, 2.42, 2.42]}, "guest_off_its_site_Å": 0.01, "largest_move_of_a_host_atom_Å": 0.05, "the_cell's_moment_μB": 0, "highest_filled_orbital": {"eV": -0.02, "percent_on_the_guest": 3}, "lowest_empty_orbital": {"eV": 1.9, "percent_on_the_guest": 0}}}}, "HSE06": {"moments_and_shares": "Hirshfeld's and Voronoi's, in our DFT code", "nearest_atoms_of_the_replaced_atom_Å": {"As": [2.45, 2.45, 2.45, 2.45]}, "by_charge": {"-1": {"nearest_atoms_Å": {"As": [2.44, 2.44, 2.44, 2.44]}, "guest_off_its_site_Å": 0.01, "largest_move_of_a_host_atom_Å": 0.04, "the_cell's_moment_μB": 0, "highest_filled_orbital": {"eV": -0.08, "percent_on_the_guest": 2}, "lowest_empty_orbital": {"eV": 2.35, "percent_on_the_guest": 0}}}}, "DD-RSH-CAM": {"moments_and_shares": "Hirshfeld's and Voronoi's, in our DFT code", "nearest_atoms_of_the_replaced_atom_Å": {"As": [2.45, 2.45, 2.45, 2.45]}, "by_charge": {"-1": {"nearest_atoms_Å": {"As": [2.45, 2.45, 2.45, 2.45]}, "guest_off_its_site_Å": 0.02, "largest_move_of_a_host_atom_Å": 0.04, "the_cell's_moment_μB": 0, "highest_filled_orbital": {"eV": -0.06, "percent_on_the_guest": 2}, "lowest_empty_orbital": {"eV": 2.42, "percent_on_the_guest": 0}}}}}, "structure": {"host": {"relaxed_in": "r²SCAN", "relaxed_by": "our DFT code", "cell": {"a": 5.668}, "sites": [["Ga", "4a", 0, 0, 0], ["As", "4c", 0.25, 0.25, 0.25]], "starting_structure": "a measured one from the Crystallography Open Database"}, "defect_in_r²SCAN": {"supercell_vectors_Å": [[-8.502, 0.0, 8.502], [0.0, 8.502, 8.502], [-8.502, 8.502, 0.0]], "the_16_nearest_atoms_from_the_guest_by_charge_Å": {"-1": [["As", 1.38, 1.41, 1.39], ["As", -1.39, 1.4, -1.38], ["As", 1.4, -1.38, -1.4], ["As", -1.4, -1.38, 1.4], ["Ga", 2.81, 0.04, 2.81], ["Ga", 2.82, -2.81, -0.04], ["Ga", 0.03, -2.81, -2.82], ["Ga", -0.04, -2.81, 2.82], ["Ga", -2.82, 0.04, -2.81], ["Ga", -2.83, -2.81, 0.03], ["Ga", -0.03, 2.82, -2.82], ["Ga", 2.81, 2.83, 0.02], ["Ga", 0.02, 2.83, 2.82], ["Ga", 2.82, -0.02, -2.83], ["Ga", -2.82, 2.83, -0.02], ["Ga", -2.83, -0.02, 2.82]]}}}, "notes": {"on all the methods": ["Charges from +1 to −1 were calculated, in a supercell of 54 atoms whose images lie 12.0 Å apart. There, at one mean-value k-point, away from Γ, VASP relaxed twelve defect structures with PBEsol, and then, with r²SCAN, the best at each charge that the defect held. A relaxation stops, often at its first step in the second functional, once it is predicted to gain under 4 meV more in the first or 8 meV in the second (16 after its first step), and that gain is counted. One that runs out of steps may have up to 50 meV left. The size correction (after Kumagai and Oba) uses a static permittivity of 13.6. Of the structures in PBEsol, 4 began from random distortions, at a charge of −1. Where PBEsol left other forms near the best there, the lowest few were relaxed in r²SCAN too. That stage found no clearly lower state that is counted.", "Only the nearest neighbours are listed, so longer bonds may be left out.", "Every value leaves out spin–orbit coupling, which in r²SCAN narrows the host's gap by 0.11 eV (11%).", "The host was relaxed with its symmetry kept. On a coarser k-mesh that both codes took, VASP's gap with the supercell's PAW files differs from our DFT code's in HSE06 by −0.016 eV (−1.2%), and in DD-RSH-CAM by −0.075 eV (−4.7%). The conduction-band bottom is set by our DFT code's gap, so depths below it from VASP's cells would change by as much against VASP's own.", "DD-RSH-CAM's share of exact exchange comes from the electronic permittivity in r²SCAN, and wasn't made self-consistent. Fitted to the screening in the random-phase approximation on r²SCAN's bands, its inverse range is 1.20 Å⁻¹.", "The search can still miss a lower structure. In 91 settled defects of a random sample, twelve further random starting structures at each charge that they held lowered the least energy at some Fermi level by over 0.1 eV in 11, in r²SCAN's first supercell. The median of those falls was 0.4 eV (17% of the gap), and the largest 1.9 eV. Counting unstable charges too, 27 of 424 states fell by over 0.1 eV. This record's values include no such further random structures.", "To scale any error here, 0.1 eV is 7.4% of this crystal's gap in HSE06. The tests and other runs of ours that the methods' notes cite mostly used earlier builds of the programs."], "on r²SCAN": ["Aligned by the mean electrostatic potential, HSE06's valence-band top lies 0.17 eV below r²SCAN's, and its conduction-band bottom 0.25 eV above r²SCAN's, whose gap is 0.93 eV with the supercell's settings. Unless it is said below, a deep level stays put while those edges move, so its depth changes by that edge's shift.", "With r²SCAN, VASP also relaxed the states that are stable or nearly so in a larger supercell, of 128 atoms whose images lie 16.0 Å apart, and corrected them likewise. That changed their energies by −0.01 eV at −1. In that cell they and the perfect crystal were last relaxed with four k-points in place of one, which by itself changed their energies by up to 0.01 eV. The results include those changes, while the structures are the first cell's. Any other charge takes the change of the nearest one that was repeated. Counting from the valence-band top, the first cell alone gave (0/−1) shallow, about 0.03 eV from the valence-band top by a hydrogen-like model.", "The level (0/−1) is shallow: no deeper state of its hole was found by a search that began in PBEsol, and a hydrogen-like model with a calculated band mass of 0.41 free-electron masses binds it by roughly 0.03 eV.", "At a charge of −1, it has 4 As at 2.41 Å, where Ga had 4 As at 2.45 Å.", "With the Fermi level less than 0.82 eV below the conduction-band bottom its energy is below zero, so it would form until it had pushed the Fermi level back.", "The chemical potentials rest on energies at 0 K in r²SCAN, by our DFT code, of the elements, the host and any competing phases, each relaxed within its symmetry and searched for lower magnetic states in small cells. Those phases were picked from lists of known and predicted crystals by earlier calculations and learned potentials' estimates, so one may have been missed. Unmeasured cells that seem to be only the host with a little of the guest weren't counted."], "on HSE06": ["Our DFT code then relaxed the perfect cell and two of the defect's structures in HSE06, on the same lattice. The perfect cell's atoms hardly moved. The valence-band top is the perfect cell's highest level, moved by HSE06's step from its k-point to the true top, and the gap of 1.4 eV is HSE06's by our DFT code.", "At each structure's end our DFT code searched for a lower electronic state, with the net spin free. The atoms were held in that search, so it can miss a state that is lower only once they have moved. For the states that count it found none more than 0.03 eV lower.", "With r²SCAN, VASP also relaxed the states that are stable or nearly so in a larger supercell, of 128 atoms whose images lie 16.0 Å apart, and corrected them likewise. That changed their energies by −0.01 eV at −1. In that cell they and the perfect crystal were last relaxed with four k-points in place of one, which by itself changed their energies by up to 0.01 eV. HSE06 wasn't run in that cell, and its energies at those charges are given the same changes. Any other charge takes the change of the nearest one that was repeated.", "As the Fermi level rises through the gap, the defect's charge goes from 0 to −1. (0/−1) is shallow: no deeper state of its hole was found, and a hydrogen-like model with a calculated band mass of 0.41 free-electron masses binds it by roughly 0.03 eV. No positive state was found to be stable in the gap.", "Counting from the valence-band top, the study from r²SCAN's energies, in the same gap, has (0/−1) shallow, about 0.03 eV from the valence-band top by a hydrogen-like model.", "At a charge of −1, it has 4 As at 2.44 Å, where Ga had 4 As at 2.45 Å.", "In HSE06 some of the charge is in a band at a charge of 0, so that state is left out.", "The defect's own relaxation in HSE06 gained 0.01 eV at −1.", "These further numbers aren't settled. A state at a charge of 0 isn't counted, since some of the charge is in a band. If it is counted, then by HSE06's own states, at 0 and −1, (0/−1) lies 0.14 eV above the valence-band top. The energy of so spread a hole depends on the cell. At its one k-point, the perfect crystal's highest filled level lies 0.19 eV below the valence-band top, and the hole gains up to 0.11 eV by exchange with itself.", "A shallow level's depth isn't the hybrid's own, since the model takes the mass and permittivity that the study in r²SCAN used."], "on DD-RSH-CAM": ["Our DFT code then relaxed the perfect cell and two of the defect's structures in DD-RSH-CAM, on the same lattice. The perfect cell's atoms hardly moved. The valence-band top is the perfect cell's highest level, moved by DD-RSH-CAM's step from its k-point to the true top, and the gap of 1.6 eV is DD-RSH-CAM's by our DFT code. DD-RSH-CAM's share of exact exchange falls from 100% at short range to 9% at long range, which is the inverse of the crystal's electronic permittivity, and is half way between at 0.4 Å.", "At each structure's end our DFT code searched for a lower electronic state, with the net spin free. The atoms were held in that search, so it can miss a state that is lower only once they have moved. For the states that count it found none more than 0.03 eV lower.", "With r²SCAN, VASP also relaxed the states that are stable or nearly so in a larger supercell, of 128 atoms whose images lie 16.0 Å apart, and corrected them likewise. That changed their energies by −0.01 eV at −1. In that cell they and the perfect crystal were last relaxed with four k-points in place of one, which by itself changed their energies by up to 0.01 eV. DD-RSH-CAM wasn't run in that cell, and its energies at those charges are given the same changes. Any other charge takes the change of the nearest one that was repeated.", "As the Fermi level rises through the gap, the defect's charge goes from 0 to −1. (0/−1) is shallow: no deeper state of its hole was found, and a hydrogen-like model with a calculated band mass of 0.41 free-electron masses binds it by roughly 0.03 eV. No positive state was found to be stable in the gap.", "Counting from the valence-band top, the study from r²SCAN's energies, in HSE06's gap of 1.4 eV, has (0/−1) shallow, about 0.03 eV from the valence-band top by a hydrogen-like model.", "At a charge of −1, it has 4 As at 2.45 Å, where Ga had 4 As at 2.45 Å.", "In DD-RSH-CAM some of the charge is in a band at a charge of 0, so that state is left out.", "The defect's own relaxation in DD-RSH-CAM gained 0.02 eV at −1.", "These further numbers aren't settled. A state at a charge of 0 isn't counted, since some of the charge is in a band. If it is counted, then by DD-RSH-CAM's own states, at 0 and −1, (0/−1) lies 0.21 eV above the valence-band top. The energy of so spread a hole depends on the cell. At its one k-point, the perfect crystal's highest filled level lies 0.17 eV below the valence-band top, and the hole gains up to 0.15 eV by exchange with itself.", "A shallow level's depth isn't the hybrid's own, since the model takes the mass and permittivity that the study in r²SCAN used."]}, "run_times": ["HSE06 single point, with a search for lower states, in our DFT code (54 atoms): 153 s on 8 vCPUs (AMD EPYC).", "HSE06 relaxation, with a search for lower states, in our DFT code (54 atoms): 97 s on 8 vCPUs (AMD EPYC).", "HSE06 band edges of the host in our DFT code (2 atoms): 4 s on 16 vCPUs (AMD EPYC).", "HSE06 relaxation, with a search for lower states, in our DFT code, 2 runs (54 atoms): 16 to 20 s each on one H200.", "DD-RSH-CAM single point, with a search for lower states, in our DFT code (54 atoms): 197 s on 8 vCPUs (AMD EPYC).", "DD-RSH-CAM relaxation, with a search for lower states, in our DFT code (54 atoms): 93 s on 8 vCPUs (AMD EPYC).", "DD-RSH-CAM band edges of the host in our DFT code (2 atoms): 6 s on 16 vCPUs (AMD EPYC).", "DD-RSH-CAM relaxation, with a search for lower states, in our DFT code, 2 runs (54 atoms): 22 to 34 s each on one H200.", "HSE06 single point of a reference in our DFT code, 2 runs (2 to 4 atoms): 15 to 23 s each on 8 vCPUs (AMD EPYC).", "r²SCAN single point, with a search for lower states, in our DFT code, 2 runs (54 atoms): 32 to 76 s each on 8 vCPUs (AMD EPYC).", "r²SCAN single point of a reference in our DFT code, 2 runs (2 to 4 atoms): 4 s each on 8 vCPUs (AMD EPYC)."]}